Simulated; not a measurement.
{"formula": "LiTmIn2Cl6", "space_group": "P2_1/c", "property": "band gap", "method": {"name": "HSE06, without phonons or spin–orbit coupling", "program": "our DFT code"}, "notes": ["Real 4f levels can lie within the gap, and absorb light below it.", "The gap with spin–orbit coupling isn't calculated, since our PAW files with 4f electrons in the core are only scalar-relativistic.", "Spin–orbit coupling, which is left out, may narrow this gap.", "Coordinates of k are in the reciprocal axes of the conventional cell.", "The remaining notes are on the crystal's structure and ground state.", "Tm is calculated as trivalent, with its 4f electrons held in the core, so their moment and levels are left out. Its PAW file is pslibrary's, regenerated with an added f projector that was set by agreement with VASP.", "Tm's empty 4f level may really lie below the conduction band, and narrow the gap."], "structure": {"cell": {"a": 7.054, "b": 7.125, "c": 12.369, "beta": 124.63}, "sites": [["Li", "2a", 0, 0, 0], ["Tm", "2d", 0.5, 0, 0.5], ["In", "4e", 0.2441, 0.0425, 0.7479], ["Cl", "4e", 0.1778, 0.2079, 0.4747], ["Cl", "4e", 0.2674, 0.7044, 0.4749], ["Cl", "4e", 0.3023, 0.0051, 0.2489]], "relaxed_in": "r²SCAN+rVV10", "starting_structure": "a calculated one from the Alexandria database"}, "values": {"band_gap_eV": 4.26, "gap_type": "indirect", "valence_top_at": "Γ", "conduction_bottom_at": "zone-boundary point k = (0.5, 0.5, −0.5)", "least_direct_gap_eV": 4.32, "least_direct_gap_at": "zone-boundary point k = (0.5, 0.5, −0.5)", "band_gap_with_spin_orbit_eV": null}, "ground_state": {"method": "r²SCAN+rVV10", "program": "our DFT code", "energy_above_hull_meV_per_atom": 8, "band_gap_eV": 3.69, "magnetic_order_without_4f_moments": "none"}, "notes_on_the_results": {"on_the_method": {"known_error": "In our tests on ten ionic halides to which it gave 4 to 6 eV, HSE06 was 1.1 to 2.6 eV narrower than the measured band gap."}}, "run_times": {"this_property": ["Our DFT code, HSE06 single point with band energies (20 atoms, 12 k-points, bands at 8 k-points): 4.0 min on 16 vCPUs (Intel Xeon)."]}}